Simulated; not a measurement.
{"formula": "SrLa3Ga2", "space_group": "Pmc2_1", "property": "magnetic ground state among collinear orders", "method": {"name": "r²SCAN", "program": "dft", "known_error": "On metals with no moment on V to Ni or in an f shell in our tests, it told rightly whether a magnet has a net moment or is an antiferromagnet in 4 of 7, gave moments to 7 of 18 that have no magnetic order, and made weak magnets' moments several times too large. Its competing phases and elements may have used any of our builds. Put on one zero, their energies agreed within 0.13 meV per atom in nine of ten, but about one magnetic run in fifty ended in another state."}, "notes": ["The moments are spins alone, and a site's is that within a sphere whose radius is about 0.4 of its atom's shortest bond.", "A label such as La1 counts that element's sites, in the structure's order.", "The polarisation is averaged over about 0.1 eV."], "caution": "Some of these results are doubtful; see the notes after them.", "structure": {"cell": {"a": 5.077, "b": 9.245, "c": 8.217}, "sites": [["Sr", "2a", 0, 0.0761, 0], ["La", "2a", 0, 0.3362, 0.3723], ["La", "2b", 0.5, 0.1693, 0.6715], ["La", "2b", 0.5, 0.4266, 0.0475], ["Ga", "2a", 0, 0.3544, 0.7554], ["Ga", "2b", 0.5, 0.1522, 0.2859]], "relaxed_in": "r²SCAN", "starting_structure": "a calculated one from the Alexandria database"}, "values": {"magnetic_order": "ferromagnetic", "kind_of_order_is_decided_in_this_method": true, "net_moment_μB_per_formula_unit": 0.98, "magnetisation_T": 0.059, "site_moments_μB": {"La1": 0.12, "La2": 0.11, "La3": 0.18, "Ga1": -0.06, "Ga2": -0.08}, "spin_polarisation_at_fermi_level_percent": 81, "list_of_orders": [{"order": "parallel spins", "energy_meV_per_magnetic_atom": 0}, {"order": "spins opposed in all of the La3–La3 pairs at 8.89 Å", "energy_meV_per_magnetic_atom": 4.4}, {"order": "no moments", "energy_meV_per_magnetic_atom": 15.6}]}, "ground_state": {"method": "r²SCAN", "program": "dft", "energy_above_hull_meV_per_atom": 40}, "notes_on_the_results": {"notes": ["By their coarse meshes of k-points, the list's energies can be several meV off.", "DFT often gives a metal weak moments that the real one lacks, so this one's may not be real.", "This is the lowest state found from 11 collinear starts. The list's distances and energies, per La, are from rougher runs with fewer k-points, on the structure relaxed from parallel spins. With the full k-points, and relaxed only where that promised a gain, the best other state lies 4.7 meV per La higher."]}}